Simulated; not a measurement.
{"formula": "Ge4SeS3", "space_group": "P-1", "property": "a dopant's or impurity's charge states, levels and formation energy", "of": {"defect": "interstitial O"}, "series": ["Guests between the atoms in Ge4SeS3 (P-1)", "O between the atoms in different crystals"], "results": {"r²SCAN+rVV10": {"method": {"name": "r²SCAN+rVV10 supercell at one k-point, searched from several starting structures in PBEsol, corrected for its size, and set against HSE06's band edges, with the energies of the states that are stable or nearly so from a larger supercell of 144 atoms at four k-points", "program": "VASP 6.6.1 for the supercells and the alignment of the band edges, and our DFT code for the host's permittivities, gap in HSE06 and competing phases, with our own scripts for the search, the relaxations and the size correction", "known_error": "As it's run here, against 10 measured levels of interstitials (all in Si or Ge), this method was 0.08 eV off on average, or 7% of the gap (18% at worst), where guessing mid-gap is 27% off. Any that it didn't find in the gap (2) count as at its edge. That passed our mark. The tests of the method as it's run here weren't blind: the calculation, and our rules for which values count, were refined after results on those cases had been seen, though nothing was fitted to them. Formation energies were checked only for 8 interstitial 3d metals in Si, and were 0.43 eV (16%) from measured ones on average, and mostly too low.", "formation_energies": "They are VASP's, all raised by 0.06 eV, which is our DFT code's difference from it on single points at a charge of 0, each with its own elements. That is because VASP's PAW files here are lighter."}, "values": {"host_band_gap_in_HSE06_eV": 1.62, "stable_charges": [0, -2], "further_charges_may_be_stable": true, "transition_levels": [{"charges": "0/-2", "above_valence_band_eV": 1.03, "below_conduction_band_eV": 0.59}], "formation_energy_with_fermi_level_at_valence_band_top_eV": {"0": 1.44, "-1": 2.84, "-2": 3.49}, "formation_energy_with_fermi_level_in_mid_gap_eV": 1.44, "growth_for_these_energies": {"favours_the_defect": "most", "chemical_potentials_from_elements_at_0_K_eV": {"O": -2.85}, "in_equilibrium_with": ["the phases into which the crystal would decompose, in its place", "elemental Ge", "solid GeO₂ from the Materials Project"]}, "capture_of_a_carrier": {"check_of_the_relaxation_energy": {"method": "r²SCAN+rVV10 in VASP, on its own structures, corrected for each cell's size", "in_the_first_supercell_at_one_k_point_eV": 0.79, "in_144_atoms_with_four_k_points_eV": 0.72, "note": "If the defect's level is nearly degenerate, those four can hide a real Jahn–Teller distortion, and that cell's value may itself be too low."}, "charge_before": -1, "captures": "electron", "zero_phonon_line_eV": 0.96, "relaxation_energy_eV": 0.79, "mean_phonon_energy_meV": null, "huang_rhys_factor": null, "classical_barrier_to_nonradiative_capture_eV": null, "emission_peak_if_radiative_eV": null, "emission_width_at_300_K_eV": null}}, "bader_charges": {"method": "Bader's partition of r²SCAN+rVV10's density in our DFT code, on VASP's structures and spins, in units of e. They are usually much smaller than formal charges.", "by_the_cell's_charge": {"0": {"guest": -1.26, "nearest_neighbours": [{"element": "Ge", "count": 2, "mean_charge": 1.3, "in_the_perfect_crystal": 0.8}]}, "−2": {"guest": -1.29, "nearest_neighbours": [{"element": "Ge", "count": 3, "mean_charge": 0.97, "in_the_perfect_crystal": 0.8}]}}}, "second_code": {"method": "Our DFT code repeated the stable states in r²SCAN+rVV10 as single points on VASP's structures and spins, with its own PAW files and its own energies of the elements. It then searched each for a lower electronic state, with the spin free and the atoms held. The structures, the band edges, any change in a larger supercell and any hydrogen-like estimate are taken from the first calculation, so those aren't checked.", "levels_above_valence_band": {"(0/−2)": {"VASP_eV": 1.03, "dft_eV": 1.06, "difference_as_percent_of_the_gap": 2.2}}, "formation_energy_from_the_elements_in_mid_gap": {"VASP_eV": -1.48, "dft_eV": -1.42, "difference_as_percent": 4.1}, "search_by_charge": {"0": "It found no state more than 0.05 eV lower.", "−2": "It found no state more than 0.05 eV lower."}}}, "HSE06": {"method": {"name": "HSE06 supercell at one k-point, with the atoms relaxed from where r²SCAN+rVV10 left them after a search in PBEsol, and corrected for its size, with r²SCAN+rVV10's changes of energy in a larger supercell of 144 atoms at four k-points", "program": "Our DFT code, after the semilocal runs in VASP 6.6.1, with our own scripts for the search, the relaxations and the size correction", "known_error": "As it's run here, against 9 measured levels of interstitials (all in Si or Ge), this method was 0.13 eV off on average, or 12% of the gap (28% at worst), where guessing mid-gap is 26% off. Any that it didn't find in the gap (2) count as at its edge. That missed our pass mark, since it lacked over a fifth of the levels. It gave no value for 1 more. The tests of the method as it's run here weren't blind: the calculation, and our rules for which values count, were refined after results on those cases had been seen, though nothing was fitted to them."}, "values": {"host_band_gap_eV": 1.64, "stable_charges": [0, -2], "further_charges_may_be_stable": true, "transition_levels": [{"charges": "0/-2", "above_valence_band_eV": 1.14, "below_conduction_band_eV": 0.5}]}}, "DD-RSH-CAM": {"method": {"name": "DD-RSH-CAM supercell at one k-point, with the atoms relaxed from where r²SCAN+rVV10 left them after a search in PBEsol, and corrected for its size, with r²SCAN+rVV10's changes of energy in a larger supercell of 144 atoms at four k-points", "program": "Our DFT code, after the semilocal runs in VASP 6.6.1, with our own scripts for the search, the relaxations and the size correction", "known_error": "As it's run here, against 9 measured levels of interstitials (all in Si or Ge), this method was 0.23 eV off on average, or 20% of the gap (54% at worst), and mostly too high, where guessing mid-gap is 26% off. Any that it didn't find in the gap (2) count as at its edge. That missed our pass mark, since it lacked over a fifth of the levels. It gave no value for 1 more. The tests of the method as it's run here weren't blind: the calculation, and our rules for which values count, were refined after results on those cases had been seen, though nothing was fitted to them."}, "values": {"host_band_gap_eV": 1.57, "stable_charges": [0, -2], "further_charges_may_be_stable": true, "transition_levels": [{"charges": "0/-2", "above_valence_band_eV": 1.15, "below_conduction_band_eV": 0.42}]}}}, "agreement": "The functionals r²SCAN+rVV10, HSE06 and DD-RSH-CAM agree that this defect can turn negative (an acceptor level), and that it is stable at a charge of 0 and −2. A level counts here however deep it is, and needn't dope the crystal. Further charges may be stable in each. The one level that can be compared is (0/−2): r²SCAN+rVV10, HSE06 and DD-RSH-CAM put it 64%, 70% and 73% of the way up their gaps, and differ by 9% of the gap. These results aren't independent: the hybrids start from r²SCAN+rVV10's structures and spins, or from each other's, and try no other charge, and r²SCAN+rVV10 takes HSE06's band edges.", "formation_energy_from_the_elements_in_mid_gap": {"about": "The guest comes from its element at 0 K, and any atom that it replaces returns to its own, so no compound limits their chemical potentials. The Fermi level is in the middle of HSE06's gap, and each method has its own lowest charge there. The elements have r²SCAN's structures and magnetic orders in each method, but for weak moments and moves worth under 0.05 eV, and any change that r²SCAN found in a larger supercell is added in each. Unless it's noted otherwise, the r²SCAN and rev-vdW-DF2 values are VASP's, shifted by our DFT code's difference from it on single points in r²SCAN. The HSE06 value comes from the same code and supercells as its levels, with no dispersion forces. The rev-vdW-DF2 value comes from single points in VASP on r²SCAN's structures and spins, at each charge within 0.5 eV of the lowest in r²SCAN. HSE06's and rev-vdW-DF2's formation energies haven't been checked against measurements.", "r²SCAN+rVV10": {"program": "VASP, shifted towards our DFT code", "charge": 0, "energy_eV": -1.42}, "HSE06": {"program": "our DFT code", "charge": 0, "energy_eV": -1.2, "by_charge_with_fermi_level_at_valence_band_top_eV": {"0": -1.2, "−2": 1.08}}, "rev-vdW-DF2": {"program": "VASP, shifted towards our DFT code", "charge": 0, "energy_eV": -1.18}, "agreement": {"on_the_sign": "they agree", "spread_eV": 0.24, "spread_as_percent_of_the_mean_size": 19}}, "explaining_quantities": {"about": "These are for the first supercell, and the charges that came out stable, except those whose energy is only an estimate. Each functional relaxes from the last one's structure, and stops once it's predicted to gain under 8 meV more (16 in r²SCAN, after its first step), so distances may be a few hundredths of an Å off its own minimum, or still the last one's. One k-point can split bonds that should be equal, by as much as 6% for a soft centre in a narrow gap, and so a splitting of that size doesn't show a real distortion. A guest's move off its site may be false too. Orbitals are Kohn–Sham ones at the supercell's one k-point, which misses the band edges, and count from that functional's own valence-band top with no correction for the cell's charge, so they aren't transition levels. The nearest atoms needn't all be bonded.", "host_band_edges_on_r²SCAN+rVV10's_structure_with_the_mean_potentials_aligned": {"r²SCAN+rVV10": {"valence_band_top_eV": 0.0, "conduction_band_bottom_eV": 1.24}, "HSE06": {"valence_band_top_eV": -0.19, "conduction_band_bottom_eV": 1.43}}, "host_static_permittivity_in_r²SCAN_principal_values": [16.8, 17.2, 20.9], "r²SCAN+rVV10": {"moments_and_shares": "within VASP's atomic spheres", "by_charge": {"0": {"nearest_atoms_Å": {"Ge": [1.75, 1.93, 2.7], "Se": [2.97]}, "largest_move_of_a_host_atom_Å": 0.81, "the_cell's_moment_μB": 0, "highest_filled_orbital": {"eV": -0.23, "percent_on_the_guest": 1}, "lowest_empty_orbital": {"eV": 1.3, "percent_on_the_guest": 0}}, "-2": {"nearest_atoms_Å": {"Ge": [1.94, 1.97, 1.98], "S": [2.74]}, "largest_move_of_a_host_atom_Å": 0.42, "the_cell's_moment_μB": 0, "highest_filled_orbital": {"eV": 0.02, "percent_on_the_guest": 8}, "lowest_empty_orbital": {"eV": 1.4, "percent_on_the_guest": 0}}}}, "HSE06": {"moments_and_shares": "Hirshfeld's and Voronoi's, in our DFT code", "by_charge": {"0": {"nearest_atoms_Å": {"Ge": [1.72, 1.89, 2.78], "Se": [3.0]}, "largest_move_of_a_host_atom_Å": 0.85, "the_cell's_moment_μB": 0, "highest_filled_orbital": {"eV": -0.23, "percent_on_the_guest": 0}, "lowest_empty_orbital": {"eV": 1.72, "percent_on_the_guest": 0}}, "-2": {"nearest_atoms_Å": {"Ge": [1.93, 1.96, 1.96], "S": [2.77]}, "largest_move_of_a_host_atom_Å": 0.42, "the_cell's_moment_μB": 0, "highest_filled_orbital": {"eV": -0.02, "percent_on_the_guest": 5}, "lowest_empty_orbital": {"eV": 1.8, "percent_on_the_guest": 0}}}}, "DD-RSH-CAM": {"moments_and_shares": "Hirshfeld's and Voronoi's, in our DFT code", "by_charge": {"0": {"nearest_atoms_Å": {"Ge": [1.71, 1.87, 2.78], "Se": [3.01]}, "largest_move_of_a_host_atom_Å": 0.87, "the_cell's_moment_μB": 0, "highest_filled_orbital": {"eV": -0.21, "percent_on_the_guest": 0}, "lowest_empty_orbital": {"eV": 1.68, "percent_on_the_guest": 0}}, "-2": {"nearest_atoms_Å": {"Ge": [1.91, 1.94, 1.94], "S": [2.78]}, "largest_move_of_a_host_atom_Å": 0.41, "the_cell's_moment_μB": 0, "highest_filled_orbital": {"eV": 0.0, "percent_on_the_guest": 4}, "lowest_empty_orbital": {"eV": 1.76, "percent_on_the_guest": 0}}}}}, "structure": {"host": {"relaxed_in": "r²SCAN+rVV10", "relaxed_by": "our DFT code", "cell": {"a": 5.773, "b": 5.773, "c": 11.269, "alpha": 101.96, "beta": 101.63, "gamma": 101.46}, "sites": [["Ge", "2i", 0.1141, 0.2519, 0.1172], ["Ge", "2i", 0.2436, 0.6238, 0.6297], ["Ge", "2i", 0.2426, 0.8629, 0.371], ["Ge", "2i", 0.3783, 0.2491, 0.8775], ["Se", "2i", 0.299, 0.2985, 0.3499], ["S", "2i", 0.1939, 0.2135, 0.657], ["S", "2i", 0.2077, 0.6946, 0.1495], ["S", "2i", 0.2966, 0.8087, 0.8512]], "starting_structure": "an ordered model of a disordered alloy, made by putting other elements into a structure from the Materials Project or the Crystallography Open Database and relaxing it with the learned potential PET-OMat"}, "defect_in_r²SCAN+rVV10": {"supercell_vectors_Å": [[2.353, -11.303, 0.0], [-11.546, -0.059, -0.001], [-3.515, 2.827, -10.665]], "the_16_nearest_atoms_from_the_guest_by_charge_Å": {"0": [["Ge", -0.86, 0.66, -1.38], ["Ge", -0.57, -1.49, 1.07], ["Ge", 1.59, 1.24, 1.8], ["Se", 1.8, -1.27, 2.0], ["Se", 0.59, -2.78, -1.14], ["S", 2.95, 0.04, -1.21], ["S", -1.85, 1.55, 2.23], ["S", -2.99, 0.06, -1.4], ["Se", -0.68, 3.0, -1.22], ["S", 0.01, 0.04, -3.36], ["Ge", -2.72, -2.31, -0.99], ["Ge", 1.91, 3.27, -0.95], ["Ge", 3.13, -2.36, -0.91], ["Ge", 2.48, 0.44, -3.56], ["Ge", 0.03, -2.43, -3.67], ["S", -1.2, -1.24, 4.27]], "-2": [["Ge", 0.19, -0.08, 1.93], ["Ge", -1.68, -0.8, -0.64], ["Ge", 0.43, 1.81, -0.67], ["S", 1.87, -1.52, -1.31], ["Se", -2.1, 1.68, -1.12], ["Se", 0.38, -2.67, 2.03], ["S", 2.68, 0.19, 2.1], ["S", -1.23, -1.26, -3.08], ["S", 0.94, 1.42, -3.12], ["Se", -0.73, 2.92, 2.16], ["Ge", 1.12, -0.94, -3.53], ["S", -3.08, 0.17, 2.25], ["Ge", 2.5, 2.59, 1.85], ["Ge", -2.13, -3.04, 1.88], ["Se", 3.84, 1.52, -1.04], ["Se", -0.69, -4.08, -1.06]]}}}, "notes": {"on all the methods": ["Charges from 0 to −2 were calculated, in a supercell of 64 atoms whose images lie 11.5 Å apart. There, at one mean-value k-point, away from Γ, VASP relaxed 125 defect structures with PBEsol, and then, with r²SCAN+rVV10, the best at each charge that the defect held. A relaxation stops, often at its first step in the second functional, once it is predicted to gain under 4 meV more in the first or 8 meV in the second (16 after its first step), and that gain is counted. One that runs out of steps may have up to 50 meV left. The size correction (after Kumagai and Oba) uses a static permittivity of 17 to 21 by axis. Of the structures in PBEsol, 72 began from random places, at charges of 0, −1 and −2, and 23 of these came to no usable end. An earlier best structure at each such charge was also relaxed further in PBEsol, towards a tolerance of 0.2 meV. Where PBEsol left other forms near the best there, the lowest few were relaxed in r²SCAN+rVV10 too. Last, five in PBEsol began from the best structure of a nearby charge. That stage found no clearly lower state that is counted. Since the first supercell's size can decide between close structures, one more of them, at a charge of 0, was relaxed in r²SCAN+rVV10 in a larger one too. No clearly lower state came of that.", "No run was made at a positive charge, since the search stops where PBEsol shows no level of the defect's own for more holes, so such a state isn't ruled out.", "Only its likeliest places and some random ones were calculated, so a lower one may have been missed.", "A guest that takes a host atom's site, and leaves that atom between the others, can count as this defect too, but the search often misses such forms. The values aren't compared with those of the two as separate defects, which may cost less.", "Only the nearest neighbours are listed, so longer bonds may be left out.", "Every value leaves out spin–orbit coupling, which in r²SCAN+rVV10 hardly changes the host's gap.", "The host was relaxed with its symmetry kept. On a coarser k-mesh that both codes took, VASP's gap with the supercell's PAW files differs from our DFT code's in HSE06 by +0.005 eV (+0.3%), and in DD-RSH-CAM by +0.045 eV (+2.9%). The conduction-band bottom is set by our DFT code's gap, so depths below it from VASP's cells would change by as much against VASP's own.", "DD-RSH-CAM's share of exact exchange comes from the electronic permittivity in r²SCAN, and wasn't made self-consistent. Fitted to the screening in the random-phase approximation on r²SCAN's bands, its inverse range is 1.26 Å⁻¹.", "The search can still miss a lower structure. In 91 settled defects of a random sample, twelve further random starting structures at each charge that they held lowered the least energy at some Fermi level by over 0.1 eV in 11, in r²SCAN's first supercell. The median of those falls was 0.4 eV (17% of the gap), and the largest 1.9 eV. Counting unstable charges too, 27 of 424 states fell by over 0.1 eV. This record's search had one more round than was tested there, and how often that still misses a structure wasn't measured.", "To scale any error here, 0.1 eV is 6.2% of this crystal's gap in HSE06. The tests and other runs of ours that the methods' notes cite mostly used earlier builds of the programs."], "on r²SCAN+rVV10": ["Aligned by the mean electrostatic potential, HSE06's valence-band top lies 0.19 eV below r²SCAN+rVV10's, and its conduction-band bottom 0.19 eV above r²SCAN+rVV10's, whose gap is 1.24 eV with the supercell's settings. Unless it is said below, a deep level stays put while those edges move, so its depth changes by that edge's shift.", "With r²SCAN+rVV10, VASP also relaxed the states that are stable or nearly so in a larger supercell, of 144 atoms whose images lie 15.3 Å apart, and corrected them likewise. That changed their energies by +0.18 eV at 0, −0.11 eV at −1 and −0.21 eV at −2. In that cell they and the perfect crystal were last relaxed with four k-points in place of one, which by itself changed their energies by up to 0.03 eV. The results include those changes, while the structures and the relaxation that follows a capture are the first cell's. Any other charge takes the change of the nearest one that was repeated. Counting from the valence-band top, the first cell alone gave (0/−2) at 1.22 eV. A still larger cell might move (0/−2) and the formation energy by up to as much again, either way.", "The level (0/−2) takes more than one electron at once (negative U), and there the charge −1 lies 0.37 eV higher.", "At a charge of −2, it has 3 Ge at 1.94 to 1.98 Å. At a charge of 0, it has 2 Ge at 1.75 to 1.93 Å, and 3 Ge atoms have moved 0.6 to 0.8 Å off their sites.", "These energies put the crystal 27 meV per atom above its competing phases of other formulas, which is within the functional's error, so it is taken as level with them, which narrows the chemical potentials' range or fixes them. From its element at 0 K, whatever else that would form, it costs 2.85 eV less.", "At a charge of −1 the defect can capture an electron from the conduction-band bottom, which frees 0.96 eV. The atoms then rearrange, by 24.0 amu^½ Å in mass-weighted distance, and give 0.79 eV to phonons, so the emission peaks at 0.17 eV. An atom moves by 1.5 Å or more, even to the nearest copy of the final structure. Any error in HSE06's gap passes into these energies. So this capture's relaxation probably includes a step from one well to another, which one pair of parabolas doesn't describe, and no phonon energy, Huang–Rhys factor, barrier or width is given. This capture is at the level (−1/−2), 0.65 eV above the valence-band top and 0.96 eV below the conduction-band bottom. That isn't among the levels above, since the state at a charge of −1 misses being stable by 0.37 eV where it comes nearest. In that state, with one unpaired electron and 51% of the atoms' spin on one Ge and one Se, it has 3 Ge at 1.83 to 2.06 Å. By these energies so much of what the capture frees goes to phonons that it would hardly give light, so its peak is only for information. In our tests of an earlier version of this method in GaN, emission peaks were 0.15 to 0.9 eV too low, or 4 to 26% of its gap.", "O₂ is taken as no richer than at 1000 K and 1 bar, and all else is at 0 K.", "The chemical potentials rest on energies at 0 K in r²SCAN+rVV10, by our DFT code, of the elements, the host and any competing phases, each relaxed within its symmetry and searched for lower magnetic states in small cells. Those phases were picked from lists of known and predicted crystals by earlier calculations and learned potentials' estimates, so one may have been missed. Unmeasured cells that seem to be only the host with a little of the guest weren't counted."], "on HSE06": ["Our DFT code then relaxed the perfect cell and four of the defect's structures in HSE06, on the same lattice but without dispersion forces. The perfect cell's atoms moved by up to 0.02 Å, which gained 0.02 eV, and the defect's structures were given the same moves beforehand. The valence-band top and the gap of 1.64 eV are HSE06's by our DFT code for the crystal's own cell, whose atoms were relaxed likewise, but on a k-mesh and with its symmetry kept. That widened the gap by 0.02 eV.", "At each structure's end our DFT code searched for a lower electronic state, with the net spin free. The atoms were held in that search, so it can miss a state that is lower only once they have moved. For the states that count it found none more than 0.03 eV lower.", "With r²SCAN+rVV10, VASP also relaxed the states that are stable or nearly so in a larger supercell, of 144 atoms whose images lie 15.3 Å apart, and corrected them likewise. That changed their energies by +0.18 eV at 0, −0.11 eV at −1 and −0.21 eV at −2. In that cell they and the perfect crystal were last relaxed with four k-points in place of one, which by itself changed their energies by up to 0.03 eV. HSE06 wasn't run in that cell, and its energies at those charges are given the same changes. A still larger cell might move a level by up to as much again, either way. Any other charge takes the change of the nearest one that was repeated.", "As the Fermi level rises through the gap, the defect's charge goes from 0 to −2. (0/−2) lies 1.14 eV above the valence-band top and 0.50 eV below the conduction-band bottom. It takes more than one electron at once (negative U), and there the charge −1 lies 0.47 eV higher. No positive state was found to be stable in the gap.", "Counting from the valence-band top, the study from r²SCAN+rVV10's energies, in HSE06's gap of 1.62 eV on r²SCAN's structure, has (0/−2) at 1.03 eV.", "At a charge of −2, it has 3 Ge at 1.93 to 1.96 Å. At a charge of 0, it has 2 Ge at 1.72 to 1.89 Å, and 2 Ge atoms have moved 0.8 to 0.9 Å off their sites.", "The defect's own relaxation in HSE06 gained 0.06 eV at 0, 0.04 eV at −1 and 0.03 eV at −2.", "The following capture's numbers are only for information, and aren't settled, since one of its two states isn't counted as stable. At a charge of −1 the defect can capture an electron from the conduction-band bottom, which frees 0.97 eV. The atoms then rearrange, by 23.9 amu^½ Å in mass-weighted distance, and give 0.85 eV to phonons, so the emission peaks at 0.12 eV. An atom moves by 1.5 Å or more, even to the nearest copy of the final structure. Any error in HSE06's gap passes into these energies. So this capture's relaxation probably includes a step from one well to another, which one pair of parabolas doesn't describe, and no phonon energy, Huang–Rhys factor, barrier or width is given. This capture is at the level (−1/−2), 0.67 eV above the valence-band top and 0.97 eV below the conduction-band bottom. That isn't among the levels above, since the state at a charge of −1 misses being stable by 0.47 eV where it comes nearest. In that state, with one unpaired electron and 48% of the atoms' spin on one Se and one Ge, it has 3 Ge at 1.81 to 2.04 Å."], "on DD-RSH-CAM": ["Our DFT code then relaxed the perfect cell and four of the defect's structures in DD-RSH-CAM, on the same lattice but without dispersion forces. The perfect cell's atoms moved by up to 0.01 Å, which gained 0.01 eV, and the defect's structures were given the same moves beforehand. The valence-band top and the gap of 1.57 eV are DD-RSH-CAM's by our DFT code for the crystal's own cell, whose atoms were relaxed likewise, but on a k-mesh and with its symmetry kept. That widened the gap by 0.01 eV. DD-RSH-CAM's share of exact exchange falls from 100% at short range to 9% at long range, which is the inverse of the crystal's electronic permittivity, and is half way between at 0.4 Å.", "At each structure's end our DFT code searched for a lower electronic state, with the net spin free. The atoms were held in that search, so it can miss a state that is lower only once they have moved. For the states that count it found none more than 0.03 eV lower.", "With r²SCAN+rVV10, VASP also relaxed the states that are stable or nearly so in a larger supercell, of 144 atoms whose images lie 15.3 Å apart, and corrected them likewise. That changed their energies by +0.18 eV at 0, −0.11 eV at −1 and −0.21 eV at −2. In that cell they and the perfect crystal were last relaxed with four k-points in place of one, which by itself changed their energies by up to 0.03 eV. DD-RSH-CAM wasn't run in that cell, and its energies at those charges are given the same changes. A still larger cell might move a level by up to as much again, either way. Any other charge takes the change of the nearest one that was repeated.", "As the Fermi level rises through the gap, the defect's charge goes from 0 to −2. (0/−2) lies 1.15 eV above the valence-band top and 0.42 eV below the conduction-band bottom. It takes more than one electron at once (negative U), and there the charge −1 lies 0.48 eV higher. No positive state was found to be stable in the gap.", "Counting from the valence-band top, the study from r²SCAN+rVV10's energies, in HSE06's gap of 1.6 eV, has (0/−2) at 1.03 eV. That puts (0/−2) 0.59 eV below HSE06's conduction-band bottom.", "At a charge of −2, it has 3 Ge at 1.91 to 1.94 Å. At a charge of 0, it has 2 Ge at 1.71 to 1.87 Å, and 2 Ge atoms have moved 0.8 to 0.9 Å off their sites.", "The defect's own relaxation in DD-RSH-CAM gained 0.08 eV at 0, 0.05 eV at −1 and 0.04 eV at −2.", "The following capture's numbers are only for information, and aren't settled, since one of its two states isn't counted as stable. At a charge of −1 the defect can capture an electron from the conduction-band bottom, which frees 0.89 eV. The atoms then rearrange, by 24.0 amu^½ Å in mass-weighted distance, and give 0.80 eV to phonons, so the emission peaks at 0.09 eV. An atom moves by 1.5 Å or more, even to the nearest copy of the final structure. Any error in DD-RSH-CAM's gap passes into these energies. So this capture's relaxation probably includes a step from one well to another, which one pair of parabolas doesn't describe, and no phonon energy, Huang–Rhys factor, barrier or width is given. This capture is at the level (−1/−2), 0.68 eV above the valence-band top and 0.89 eV below the conduction-band bottom. That isn't among the levels above, since the state at a charge of −1 misses being stable by 0.48 eV where it comes nearest. In that state, with one unpaired electron and 46% of the atoms' spin on one Ge and one Se, it has 3 Ge at 1.79 to 2.02 Å."]}, "run_times": ["HSE06 single point, with a search for lower states, in our DFT code, 2 runs (64 to 65 atoms): 260 to 658 s each on 8 vCPUs (Intel Xeon).", "HSE06 relaxation, with a search for lower states, in our DFT code, 6 runs (64 to 65 atoms): 276 to 1,503 s each on 8 vCPUs (AMD EPYC, Intel Xeon).", "HSE06 band edges of the host in our DFT code, 2 runs (16 atoms): 129 to 139 s each on 16 vCPUs (Intel Xeon).", "HSE06 relaxation of the host's own cell in our DFT code (16 atoms): 64 s on 8 vCPUs (Intel Xeon).", "DD-RSH-CAM single point, with a search for lower states, in our DFT code, 2 runs (64 to 65 atoms): 286 to 883 s each on 8 vCPUs (AMD EPYC, Intel Xeon).", "DD-RSH-CAM relaxation, with a search for lower states, in our DFT code, 6 runs (64 to 65 atoms): 888 to 2,082 s each on 8 vCPUs (AMD EPYC, Intel Xeon).", "DD-RSH-CAM band edges of the host in our DFT code, 2 runs (16 atoms): 126 to 151 s each on 16 vCPUs (Intel Xeon).", "DD-RSH-CAM relaxation of the host's own cell in our DFT code (16 atoms): 215 s on 8 vCPUs (Intel Xeon).", "HSE06 single point of a reference in our DFT code (2 atoms): 10 s on 8 vCPUs (AMD EPYC).", "r²SCAN+rVV10 single point, with a search for lower states, in our DFT code, 3 runs (64 to 65 atoms): 59 to 138 s each on 8 vCPUs (AMD EPYC, Intel Xeon).", "r²SCAN+rVV10 single point of a reference in our DFT code (2 atoms): 19 s on 8 vCPUs (AMD EPYC)."]}